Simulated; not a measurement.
{"series": "Selective deposition: each precursor on bare RuO₂(110)", "what_changes": "the precursor", "about": "These values are gathered from the members' own records, and the series may have further members that aren't given here. A pair of members is compared in the methods that have both. The methods disagree on it if two put it in opposite orders, each by more than any stated margin, and it's otherwise too close to tell if one is within that margin. Signs are counted likewise. A percentage is null where the mean size is within the margin. Agreement between methods doesn't show that they're right.", "quantities": [{"quantity": "the whole molecule's adsorption energy, in eV", "methods_and_checks": ["Plane-wave PAW DFT on slabs in the DFT code. Learned potentials proposed the structures, r²SCAN+rVV10 converged them, and any other method is a single point on those. Energies have no zero-point terms. The fastest of the searched reactions is taken for each member, by transition-state theory at 250 °C and 10 Pa, so its sort can change along the series. No rate can exceed the gas's collisions with a site. A star marks what is bound to the surface, and an amorphous face is one small patch, whose sites may not be typical. A product can fall back until its by-product leaves, or until a further step uses it up, which is assumed to take a second. An H atom that splits off an arriving molecule on a metal is assumed not to return. This method's transition states missed our check against measurements: r²SCAN+rVV10 put 18 of 19, mostly of small molecules on silicon and metals, lower against the gas than experiments do, and was off by 0.38 eV on average (76% of their mean size, or 3.7 decades in a rate at 250 °C), and rev-vdW-DF2 by 0.30 eV (59%). A second check judged r²SCAN+rVV10's mean errors by pass marks that we fixed beforehand. Its measurements are mostly of small molecules, and its desorptions mostly of weakly bound ones, near 200 K. The 55 free-energy barriers to desorption from metals were 22% off, mostly too high, which passes, but is no better than guessing one value for all (rev-vdW-DF2 was 30% off, mostly too low, and misses). Without Au and Ag r²SCAN+rVV10's error is 32%, which would miss. The 31 on bare oxides and graphite were 18% off, which passes (rev-vdW-DF2 was 29% off, and misses). The 20 prefactors of desorption were 1.5 decades off, mostly too high, which only just passes, but is no better than guessing one value for all. The 16 free-energy barriers to a first reaction on metals were 26% off, mostly too low, which misses (rev-vdW-DF2 was 26% off, mostly too low, and misses). The 14 free-energy barriers to a layer's decomposition on metals were 51% off, mostly too high, which misses, and is no better than guessing one value for all (rev-vdW-DF2 was 50% off, and misses). The worst was four times too high, in a perfect layer that left its fragments no free site, and 3 more layers gave no value. The 10 chances that a precursor reacts at a collision were 4.2 decades off, too high in 8, which misses, and is no better than guessing one value for all (rev-vdW-DF2 was 4.0 decades off, too high in 8, and misses). About half of those references are our estimates from the dose that saturates a face, whereas the calculation is for its best site. The 12 chances that H₂ or CH₄ reacts at a collision with a metal were 1.6 decades off, too high in 12, which passes (rev-vdW-DF2 was 1.0 decades off, too high in 10, and passes). The 43 full layers' densities were 27% off, which misses. On metals the outcome was right for 42 of 43 molecules that react on heating, and 18 of 27 that leave whole, which misses. Another 5 of its slowest cases hadn't ended. No rate was checked for a precursor of Mo, Ru or Hf, on a native oxide, or for any precursor on a layer. These are calculated steps on ideal slabs, and no forecast of whether or where a film grows, even where the methods agree. A rule that we built on such steps called 22 of 50 published cases of selective deposition rightly (44%), where always saying “no selectivity” gets 25."], "members": [{"member": "Hf(NMe₂)₄ [tetrakis(dimethylamido)hafnium]", "r²SCAN+rVV10": -4.79, "rev-vdW-DF2": -4.06, "optB88-vdW": -4.43}, {"member": "HfCl₄ [hafnium tetrachloride]", "r²SCAN+rVV10": -3.3, "rev-vdW-DF2": -3.07, "optB88-vdW": -3.25}, {"member": "MoCl₅ [molybdenum pentachloride]", "r²SCAN+rVV10": -2.33, "rev-vdW-DF2": -2.08, "optB88-vdW": -2.26}, {"member": "Ru(EtCp)₂ [bis(ethylcyclopentadienyl)ruthenium]", "r²SCAN+rVV10": -1.83, "rev-vdW-DF2": -1.61, "optB88-vdW": -1.88}, {"member": "Ru(tmm)(CO)₃ [tricarbonyl(trimethylenemethane)ruthenium]", "note": "The lowest pose, at -1.75 eV in r²SCAN+rVV10, has one of the molecule's own bonds open. It isn't taken as the bound molecule, as a reaction's path opens such a bond on its way. That can be easy, and a molecule that settles in that pose is held more firmly, and may face higher barriers, than is given.", "r²SCAN+rVV10": -1.43, "rev-vdW-DF2": -1.18, "optB88-vdW": -1.42}], "agreement": {"margin": 0.03, "all methods": {"on_each_member's_sign": {"agree": 5, "disagree": 0}, "on_each_pair's_order": {"agree": 10, "disagree": 0}}, "rev-vdW-DF2 against r²SCAN+rVV10": {"on_each_member's_sign": {"agree": 5, "disagree": 0}, "on_each_pair's_order": {"agree": 10, "disagree": 0}, "mean_difference": 0.336, "mean_absolute_difference_as_percent_of_the_mean_size": 12.3, "mean_absolute_difference_in_changes_between_members_as_percent_of_their_mean_size": 12.7}, "optB88-vdW against r²SCAN+rVV10": {"on_each_member's_sign": {"agree": 5, "disagree": 0}, "on_each_pair's_order": {"agree": 10, "disagree": 0}, "mean_difference": 0.088, "mean_absolute_difference_as_percent_of_the_mean_size": 3.9, "mean_absolute_difference_in_changes_between_members_as_percent_of_their_mean_size": 10.7}}}, {"quantity": "the energy of the fastest reaction's top, from the reactants, in eV", "methods_and_checks": ["Plane-wave PAW DFT on slabs in the DFT code. Learned potentials proposed the structures, r²SCAN+rVV10 converged them, and any other method is a single point on those. Energies have no zero-point terms. The fastest of the searched reactions is taken for each member, by transition-state theory at 250 °C and 10 Pa, so its sort can change along the series. No rate can exceed the gas's collisions with a site. A star marks what is bound to the surface, and an amorphous face is one small patch, whose sites may not be typical. A product can fall back until its by-product leaves, or until a further step uses it up, which is assumed to take a second. An H atom that splits off an arriving molecule on a metal is assumed not to return. This method's transition states missed our check against measurements: r²SCAN+rVV10 put 18 of 19, mostly of small molecules on silicon and metals, lower against the gas than experiments do, and was off by 0.38 eV on average (76% of their mean size, or 3.7 decades in a rate at 250 °C), and rev-vdW-DF2 by 0.30 eV (59%). A second check judged r²SCAN+rVV10's mean errors by pass marks that we fixed beforehand. Its measurements are mostly of small molecules, and its desorptions mostly of weakly bound ones, near 200 K. The 55 free-energy barriers to desorption from metals were 22% off, mostly too high, which passes, but is no better than guessing one value for all (rev-vdW-DF2 was 30% off, mostly too low, and misses). Without Au and Ag r²SCAN+rVV10's error is 32%, which would miss. The 31 on bare oxides and graphite were 18% off, which passes (rev-vdW-DF2 was 29% off, and misses). The 20 prefactors of desorption were 1.5 decades off, mostly too high, which only just passes, but is no better than guessing one value for all. The 16 free-energy barriers to a first reaction on metals were 26% off, mostly too low, which misses (rev-vdW-DF2 was 26% off, mostly too low, and misses). The 14 free-energy barriers to a layer's decomposition on metals were 51% off, mostly too high, which misses, and is no better than guessing one value for all (rev-vdW-DF2 was 50% off, and misses). The worst was four times too high, in a perfect layer that left its fragments no free site, and 3 more layers gave no value. The 10 chances that a precursor reacts at a collision were 4.2 decades off, too high in 8, which misses, and is no better than guessing one value for all (rev-vdW-DF2 was 4.0 decades off, too high in 8, and misses). About half of those references are our estimates from the dose that saturates a face, whereas the calculation is for its best site. The 12 chances that H₂ or CH₄ reacts at a collision with a metal were 1.6 decades off, too high in 12, which passes (rev-vdW-DF2 was 1.0 decades off, too high in 10, and passes). The 43 full layers' densities were 27% off, which misses. On metals the outcome was right for 42 of 43 molecules that react on heating, and 18 of 27 that leave whole, which misses. Another 5 of its slowest cases hadn't ended. No rate was checked for a precursor of Mo, Ru or Hf, on a native oxide, or for any precursor on a layer. These are calculated steps on ideal slabs, and no forecast of whether or where a film grows, even where the methods agree. A rule that we built on such steps called 22 of 50 published cases of selective deposition rightly (44%), where always saying “no selectivity” gets 25."], "members": [{"member": "Hf(NMe₂)₄ [tetrakis(dimethylamido)hafnium]", "note": "Hf(NMe₂)₄ → Hf(NMe₂)₃* + NMe₂*. A path with no barrier was found."}, {"member": "HfCl₄ [hafnium tetrachloride]", "note": "HfCl₄ → HfCl₃* + Cl*.", "r²SCAN+rVV10": -3.16, "rev-vdW-DF2": -2.98, "optB88-vdW": -3.17}, {"member": "MoCl₅ [molybdenum pentachloride]", "note": "MoCl₅ → MoCl₃* + Cl* + Cl*. Its saddle is very loose, or another motion's.", "r²SCAN+rVV10": -2.23, "rev-vdW-DF2": -1.98, "optB88-vdW": -2.19}, {"member": "Ru(EtCp)₂ [bis(ethylcyclopentadienyl)ruthenium]", "note": "Ru(EtCp)₂ → C₁₄H₁₇Ru* + H*, by C–H scission.", "r²SCAN+rVV10": -1.11, "rev-vdW-DF2": -0.98, "optB88-vdW": -1.2}, {"member": "Ru(tmm)(CO)₃ [tricarbonyl(trimethylenemethane)ruthenium]", "note": "Ru(tmm)(CO)₃ → Ru(tmm)(CO)₂* + CO*. Its saddle is very loose, or another motion's. Another reaction is quicker, but mostly turns back (Ru(tmm)(CO)₃ → C₇H₅O₃Ru* + H*, by C–H scission). The lowest pose, at -1.75 eV in r²SCAN+rVV10, has one of the molecule's own bonds open. It isn't taken as the bound molecule, as a reaction's path opens such a bond on its way. That can be easy, and a molecule that settles in that pose is held more firmly, and may face higher barriers, than is given.", "r²SCAN+rVV10": -0.54, "rev-vdW-DF2": -0.35, "optB88-vdW": -0.62}], "agreement": {"margin": 0.03, "all methods": {"on_each_member's_sign": {"agree": 4, "disagree": 0}, "on_each_pair's_order": {"agree": 6, "disagree": 0}}, "rev-vdW-DF2 against r²SCAN+rVV10": {"on_each_member's_sign": {"agree": 4, "disagree": 0}, "on_each_pair's_order": {"agree": 6, "disagree": 0}, "mean_difference": 0.188, "mean_absolute_difference_as_percent_of_the_mean_size": 10.7, "mean_absolute_difference_in_changes_between_members_as_percent_of_their_mean_size": 4.1}, "optB88-vdW against r²SCAN+rVV10": {"on_each_member's_sign": {"agree": 4, "disagree": 0}, "on_each_pair's_order": {"agree": 6, "disagree": 0}, "mean_difference": -0.035, "mean_absolute_difference_as_percent_of_the_mean_size": 3.1, "mean_absolute_difference_in_changes_between_members_as_percent_of_their_mean_size": 5.1}}}, {"quantity": "the fastest reaction's effective free-energy barrier G at 250 °C and 10 Pa, in eV, such that its rate for a site is (kT/h) exp(−G/kT)", "methods_and_checks": ["Plane-wave PAW DFT on slabs in the DFT code. Learned potentials proposed the structures, r²SCAN+rVV10 converged them, and any other method is a single point on those. Energies have no zero-point terms. The fastest of the searched reactions is taken for each member, by transition-state theory at 250 °C and 10 Pa, so its sort can change along the series. No rate can exceed the gas's collisions with a site. A star marks what is bound to the surface, and an amorphous face is one small patch, whose sites may not be typical. A product can fall back until its by-product leaves, or until a further step uses it up, which is assumed to take a second. An H atom that splits off an arriving molecule on a metal is assumed not to return. This method's transition states missed our check against measurements: r²SCAN+rVV10 put 18 of 19, mostly of small molecules on silicon and metals, lower against the gas than experiments do, and was off by 0.38 eV on average (76% of their mean size, or 3.7 decades in a rate at 250 °C), and rev-vdW-DF2 by 0.30 eV (59%). A second check judged r²SCAN+rVV10's mean errors by pass marks that we fixed beforehand. Its measurements are mostly of small molecules, and its desorptions mostly of weakly bound ones, near 200 K. The 55 free-energy barriers to desorption from metals were 22% off, mostly too high, which passes, but is no better than guessing one value for all (rev-vdW-DF2 was 30% off, mostly too low, and misses). Without Au and Ag r²SCAN+rVV10's error is 32%, which would miss. The 31 on bare oxides and graphite were 18% off, which passes (rev-vdW-DF2 was 29% off, and misses). The 20 prefactors of desorption were 1.5 decades off, mostly too high, which only just passes, but is no better than guessing one value for all. The 16 free-energy barriers to a first reaction on metals were 26% off, mostly too low, which misses (rev-vdW-DF2 was 26% off, mostly too low, and misses). The 14 free-energy barriers to a layer's decomposition on metals were 51% off, mostly too high, which misses, and is no better than guessing one value for all (rev-vdW-DF2 was 50% off, and misses). The worst was four times too high, in a perfect layer that left its fragments no free site, and 3 more layers gave no value. The 10 chances that a precursor reacts at a collision were 4.2 decades off, too high in 8, which misses, and is no better than guessing one value for all (rev-vdW-DF2 was 4.0 decades off, too high in 8, and misses). About half of those references are our estimates from the dose that saturates a face, whereas the calculation is for its best site. The 12 chances that H₂ or CH₄ reacts at a collision with a metal were 1.6 decades off, too high in 12, which passes (rev-vdW-DF2 was 1.0 decades off, too high in 10, and passes). The 43 full layers' densities were 27% off, which misses. On metals the outcome was right for 42 of 43 molecules that react on heating, and 18 of 27 that leave whole, which misses. Another 5 of its slowest cases hadn't ended. No rate was checked for a precursor of Mo, Ru or Hf, on a native oxide, or for any precursor on a layer. These are calculated steps on ideal slabs, and no forecast of whether or where a film grows, even where the methods agree. A rule that we built on such steps called 22 of 50 published cases of selective deposition rightly (44%), where always saying “no selectivity” gets 25."], "members": [{"member": "Hf(NMe₂)₄ [tetrakis(dimethylamido)hafnium]", "note": "Hf(NMe₂)₄ → Hf(NMe₂)₃* + NMe₂*. A path with no barrier was found. In r²SCAN+rVV10 that rate is 10^4.1 s⁻¹. Even unreacted, the molecule stays bound for over a second.", "r²SCAN+rVV10": 0.93, "rev-vdW-DF2": 0.93, "optB88-vdW": 0.93}, {"member": "HfCl₄ [hafnium tetrachloride]", "note": "HfCl₄ → HfCl₃* + Cl*. In r²SCAN+rVV10 that rate is 10^4.1 s⁻¹. Even unreacted, the molecule stays bound for over a second.", "r²SCAN+rVV10": 0.93, "rev-vdW-DF2": 0.93, "optB88-vdW": 0.93}, {"member": "MoCl₅ [molybdenum pentachloride]", "note": "MoCl₅ → MoCl₃* + Cl* + Cl*. Its saddle is very loose, or another motion's. In r²SCAN+rVV10 that rate is 10^4.1 s⁻¹. Even unreacted, the molecule stays bound for over a second.", "r²SCAN+rVV10": 0.92, "rev-vdW-DF2": 0.92, "optB88-vdW": 0.92}, {"member": "Ru(EtCp)₂ [bis(ethylcyclopentadienyl)ruthenium]", "note": "Ru(EtCp)₂ → C₁₄H₁₇Ru* + H*, by C–H scission. No value is given, since a reaction is crossed far faster than any lasts, so that the rate would rest on what happens next."}, {"member": "Ru(tmm)(CO)₃ [tricarbonyl(trimethylenemethane)ruthenium]", "note": "Ru(tmm)(CO)₃ → Ru(tmm)(CO)₂* + CO*. Its saddle is very loose, or another motion's. Another reaction is quicker, but mostly turns back (Ru(tmm)(CO)₃ → C₇H₅O₃Ru* + H*, by C–H scission). In r²SCAN+rVV10 that rate is 10^2.9 s⁻¹. The lowest pose, at -1.75 eV in r²SCAN+rVV10, has one of the molecule's own bonds open. It isn't taken as the bound molecule, as a reaction's path opens such a bond on its way. That can be easy, and a molecule that settles in that pose is held more firmly, and may face higher barriers, than is given.", "r²SCAN+rVV10": 1.05, "rev-vdW-DF2": 1.24, "optB88-vdW": 0.98}], "agreement": {"margin": 0.05, "all methods": {"on_each_member's_sign": {"agree": 4, "disagree": 0}, "on_each_pair's_order": {"agree": 1, "disagree": 0, "too_close_to_tell": 5}}, "rev-vdW-DF2 against r²SCAN+rVV10": {"on_each_member's_sign": {"agree": 4, "disagree": 0}, "on_each_pair's_order": {"agree": 3, "disagree": 0, "too_close_to_tell": 3}, "mean_difference": 0.0475, "mean_absolute_difference_as_percent_of_the_mean_size": 5.0, "mean_absolute_difference_in_changes_between_members_as_percent_of_their_mean_size": 146.2}, "optB88-vdW against r²SCAN+rVV10": {"on_each_member's_sign": {"agree": 4, "disagree": 0}, "on_each_pair's_order": {"agree": 1, "disagree": 0, "too_close_to_tell": 5}, "mean_difference": -0.0175, "mean_absolute_difference_as_percent_of_the_mean_size": 1.8, "mean_absolute_difference_in_changes_between_members_as_percent_of_their_mean_size": 53.8}}}, {"quantity": "the fastest reaction's barrier from the bound molecule, in eV", "methods_and_checks": ["Plane-wave PAW DFT on slabs in the DFT code. Learned potentials proposed the structures, r²SCAN+rVV10 converged them, and any other method is a single point on those. Energies have no zero-point terms. The fastest of the searched reactions is taken for each member, by transition-state theory at 250 °C and 10 Pa, so its sort can change along the series. No rate can exceed the gas's collisions with a site. A star marks what is bound to the surface, and an amorphous face is one small patch, whose sites may not be typical. A product can fall back until its by-product leaves, or until a further step uses it up, which is assumed to take a second. An H atom that splits off an arriving molecule on a metal is assumed not to return. This method's transition states missed our check against measurements: r²SCAN+rVV10 put 18 of 19, mostly of small molecules on silicon and metals, lower against the gas than experiments do, and was off by 0.38 eV on average (76% of their mean size, or 3.7 decades in a rate at 250 °C), and rev-vdW-DF2 by 0.30 eV (59%). A second check judged r²SCAN+rVV10's mean errors by pass marks that we fixed beforehand. Its measurements are mostly of small molecules, and its desorptions mostly of weakly bound ones, near 200 K. The 55 free-energy barriers to desorption from metals were 22% off, mostly too high, which passes, but is no better than guessing one value for all (rev-vdW-DF2 was 30% off, mostly too low, and misses). Without Au and Ag r²SCAN+rVV10's error is 32%, which would miss. The 31 on bare oxides and graphite were 18% off, which passes (rev-vdW-DF2 was 29% off, and misses). The 20 prefactors of desorption were 1.5 decades off, mostly too high, which only just passes, but is no better than guessing one value for all. The 16 free-energy barriers to a first reaction on metals were 26% off, mostly too low, which misses (rev-vdW-DF2 was 26% off, mostly too low, and misses). The 14 free-energy barriers to a layer's decomposition on metals were 51% off, mostly too high, which misses, and is no better than guessing one value for all (rev-vdW-DF2 was 50% off, and misses). The worst was four times too high, in a perfect layer that left its fragments no free site, and 3 more layers gave no value. The 10 chances that a precursor reacts at a collision were 4.2 decades off, too high in 8, which misses, and is no better than guessing one value for all (rev-vdW-DF2 was 4.0 decades off, too high in 8, and misses). About half of those references are our estimates from the dose that saturates a face, whereas the calculation is for its best site. The 12 chances that H₂ or CH₄ reacts at a collision with a metal were 1.6 decades off, too high in 12, which passes (rev-vdW-DF2 was 1.0 decades off, too high in 10, and passes). The 43 full layers' densities were 27% off, which misses. On metals the outcome was right for 42 of 43 molecules that react on heating, and 18 of 27 that leave whole, which misses. Another 5 of its slowest cases hadn't ended. No rate was checked for a precursor of Mo, Ru or Hf, on a native oxide, or for any precursor on a layer. These are calculated steps on ideal slabs, and no forecast of whether or where a film grows, even where the methods agree. A rule that we built on such steps called 22 of 50 published cases of selective deposition rightly (44%), where always saying “no selectivity” gets 25."], "members": [{"member": "HfCl₄ [hafnium tetrachloride]", "note": "HfCl₄ → HfCl₃* + Cl*.", "r²SCAN+rVV10": 0.14, "rev-vdW-DF2": 0.09, "optB88-vdW": 0.08}, {"member": "MoCl₅ [molybdenum pentachloride]", "note": "MoCl₅ → MoCl₃* + Cl* + Cl*. Its saddle is very loose, or another motion's.", "r²SCAN+rVV10": 0.1, "rev-vdW-DF2": 0.09, "optB88-vdW": 0.07}, {"member": "Ru(EtCp)₂ [bis(ethylcyclopentadienyl)ruthenium]", "note": "Ru(EtCp)₂ → C₁₄H₁₇Ru* + H*, by C–H scission.", "r²SCAN+rVV10": 0.72, "rev-vdW-DF2": 0.63, "optB88-vdW": 0.68}, {"member": "Ru(tmm)(CO)₃ [tricarbonyl(trimethylenemethane)ruthenium]", "note": "Ru(tmm)(CO)₃ → Ru(tmm)(CO)₂* + CO*. Its saddle is very loose, or another motion's. Another reaction is quicker, but mostly turns back (Ru(tmm)(CO)₃ → C₇H₅O₃Ru* + H*, by C–H scission). The lowest pose, at -1.75 eV in r²SCAN+rVV10, has one of the molecule's own bonds open. It isn't taken as the bound molecule, as a reaction's path opens such a bond on its way. That can be easy, and a molecule that settles in that pose is held more firmly, and may face higher barriers, than is given.", "r²SCAN+rVV10": 0.89, "rev-vdW-DF2": 0.83, "optB88-vdW": 0.79}], "agreement": {"margin": 0.03, "all methods": {"on_each_member's_sign": {"agree": 4, "disagree": 0}, "on_each_pair's_order": {"agree": 5, "disagree": 0, "too_close_to_tell": 1}}, "rev-vdW-DF2 against r²SCAN+rVV10": {"on_each_member's_sign": {"agree": 4, "disagree": 0}, "on_each_pair's_order": {"agree": 5, "disagree": 0, "too_close_to_tell": 1}, "mean_difference": -0.0525, "mean_absolute_difference_as_percent_of_the_mean_size": 11.4, "mean_absolute_difference_in_changes_between_members_as_percent_of_their_mean_size": 8.5}, "optB88-vdW against r²SCAN+rVV10": {"on_each_member's_sign": {"agree": 4, "disagree": 0}, "on_each_pair's_order": {"agree": 5, "disagree": 0, "too_close_to_tell": 1}, "mean_difference": -0.0575, "mean_absolute_difference_as_percent_of_the_mean_size": 12.4, "mean_absolute_difference_in_changes_between_members_as_percent_of_their_mean_size": 7.8}}}]}